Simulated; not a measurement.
{"formula": "Cs2CuP", "space_group": "Cmcm", "property": "refractive index and optical absorption", "method": {"name": "r²SCAN+rVV10 by independent particles, moved to HSE06's gap, without excitons, local fields, phonons or spin–orbit coupling", "program": "dft", "known_error": "In our tests on 54 crystals with direct gaps over 1.2 eV, it missed the refractive index measured below the gap by 3% on average, while Abbe numbers were about a quarter too high, and absorption near the edge was often only half the measured."}, "notes": ["The onsets share the error of HSE06's gap. In our tests on 80 compounds of Cu or Ag, HSE06 missed the measured gap by 0.35 eV on average, and was usually too narrow.", "Coordinates of k are in the reciprocal axes of the conventional cell."], "caution": "Some of these results are doubtful; see the notes after them.", "values": {"refractive_index_at_long_wavelengths": 2.52, "electronic_permittivity": 6.33, "refractive_index_at_589_nm": 3.09, "refractive_index_at_589_nm_by_polarisation": {"along a": 2.62, "along b": 3.14, "along c": 3.46}, "birefringence_at_long_wavelengths": 0.276, "birefringence_at_589_nm": 0.839, "abbe_number": null, "onset_of_direct_absorption_at_1_per_μm_eV": 1.84, "onset_above_band_gap_eV": 0.26, "onset_of_direct_absorption_at_10_per_μm_eV": 2.21, "direct_absorption_at_589_nm_per_μm": 4.5, "efficiency_of_an_ideal_solar_cell_0.5_μm_thick_by_direct_absorption_percent": 21.6}, "structure": {"cell": {"a": 10.992, "b": 7.419, "c": 6.248}, "sites": [["Cs", "8g", 0.1676, 0.3463, 0.25], ["Cu", "4a", 0, 0, 0], ["P", "4c", 0, 0.7873, 0.25]], "relaxed_in": "r²SCAN+rVV10", "starting_structure": "a calculated one, made by putting other elements into a structure from the Materials Project or the Crystallography Open Database and relaxing it with the learned potential PET-OMat"}, "ground_state": {"method": "r²SCAN+rVV10", "program": "dft", "energy_above_hull_meV_per_atom": 0, "magnetic_order": "none"}, "notes_on_the_results": {"notes": ["Every transition is moved up by 0.60 eV, which makes the least direct gap 1.80 eV, as in HSE06. The band gap in HSE06 is 1.58 eV, and without phonons nothing is absorbed between the two.", "The transition across r²SCAN+rVV10's least direct gap, at the zone-boundary point k = (0.5, 0.5, 0), is weak: its Kane energy 2|p|²/m is 0.27 eV, as a mean over polarisations (0.02 along a, 0.78 along b and 0.00 along c). The first transition at that point whose mean Kane energy is 1 eV or more lies 1.58 eV higher.", "Some polarisation reaches 1 per μm at 1.80 eV, and at 2.04 eV all of them do, a spread of 0.24 eV. By axis, it is first reached at 1.89 eV along a, 1.80 eV along b and 2.04 eV along c.", "Up to 9 eV, the mean ε₂, smoothed by 0.1 eV, has a peak of 6.9 at 4.3 eV.", "Light of 589 nm lies above the direct gap, so the index there is the real part of a complex one, which we haven't tested and which can change fast with the wavelength. The mean index rises by 0.0894 from 656 to 486 nm, for an Abbe number of 23.5, which doesn't count, since the crystal absorbs at or near those wavelengths.", "Sunlight (AM1.5G) offers 26.3 mA/cm² above the band gap of 1.58 eV, of which a film 500 nm thick on a mirror, with no reflection at its front, absorbs 18.5 by direct transitions. With only the radiative loss of a perfect absorber with that gap, a film's efficiency would be 21.6%.", "The remaining notes are on the crystal's structure and ground state.", "At its size, the gap in r²SCAN+rVV10 is typically 20 to 40% too narrow, by our tests, and can be under half the real one."]}, "run_times": {"this_property": ["HSE06 single point with band energies (8 atoms, 64 k-points, bands at 3 k-points): 13 s on 16 vCPUs (AMD EPYC).", "r²SCAN+rVV10 single point with independent-particle optics (8 atoms, 72 k-points, 36-point k-mesh for the optics, 87 bands, k·p interpolation between the k-points): 24 s on 4 vCPUs (Intel Xeon).", "r²SCAN+rVV10 single point with independent-particle optics (8 atoms, 72 k-points, 1 k-point for the optics, 14 empty bands): 16 s on 4 vCPUs (Intel Xeon).", "Together these used 6.1 vCPU-minutes."]}}